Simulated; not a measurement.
{"property": "adsorption energy beyond DFT", "adsorbate": "Cl", "adsorbate_name": "chlorine atom", "adsorbate_formula": "Cl", "surface": "bare cubic TaN(100), distorted", "series": ["Adsorption of single atoms on bare cubic TaN(100), distorted, changing the element", "Adsorption of Cl on the bare (100) faces of cubic nitrides and carbides, changing the compound"], "definition": "The energy of the slab with one adsorbate, less those of the relaxed clean slab and the free adsorbate, so that a negative one means binding. It has no zero-point, thermal or spin–orbit term.", "slab": "The slab was cut from the bulk crystal, with 3 atomic layers. The lowest is held at the bulk's places. The best arrangements from annealing with the learned potential PET-MAD-S were at most 0.01 eV lower in DFT. Its cell has 48 Ta and 48 N, and one adsorbate on one side, which is 0.65 per nm².", "structures": "A value beyond DFT is from single points on r²SCAN+rVV10's lattice and structures, and not at its own minimum. The structure with the adsorbate is the lowest found in which it stays whole, from poses that learned potentials proposed. It is bonded to 1 Ta of the surface.", "methods": {"RPA": "Exact exchange and the RPA's correlation on PBEsol's orbitals, with PAW, cutoffs of 570 eV for the orbitals and 200 eV for the response, and the DFT code's own corrections for that cutoff and for the mesh. It takes the whole slab, without spin, in a cell 20 Å high, with a shifted 2×2 mesh, and the free adsorbate in a box, spin-polarised, with 1 unpaired electron. The slab has Fermi–Dirac smearing of 0.1 eV.", "the functionals": "Plane-wave PAW DFT, with a dipole correction and Gaussian smearing of 0.2 eV, extrapolated to none. r²SCAN+rVV10 relaxed the slabs at a cutoff of 570 eV with a Γ-centred 3×3 mesh. rev-vdW-DF2, vdW-DF2 and RPBE each relaxed the lowest structure and its references again, with no search of its own (so a looser form may be lower in it) and with the slab scaled to its own lattice, at 510 eV (570 for vdW-DF2). The free adsorbate is in a box, at Γ with 0.01 eV of smearing. The DFT code's cutoffs are the middle of a smooth edge, and its single points have its search for lower electronic states. The slab's runs have no spin, and that with the adsorbate was tested for a magnetic state."}, "known_errors": {"beyond DFT": "This sort of face and adsorbate is unchecked against measurements. In tests of convergence alone, a finer mesh or a higher response cutoff moved the RPA by 0.01 eV (1%) on average.", "the functionals": "Against 5 measured energies of small molecules on RuO₂, IrO₂ and TiN, r²SCAN+rVV10 failed our check. It missed them by 0.47 eV on average (41% of their mean), mostly binding too strongly. The other methods' errors in the energies were 31% in rev-vdW-DF2, 17% in vdW-DF2 and 36% in RPBE. None of those adsorbates had Cl. Against the RPA on its own structures, on Cu, Ru, Mo and TiN, r²SCAN+rVV10 bound molecules more strongly by 0.42 eV on average (44%, in 38 cases), and atoms and radicals by 0.45 eV (12%, in 17). rev-vdW-DF2 did so by 21% and 13%. In 70 random cases, two searches that were at least as thorough as this one differed by over 0.05 eV in five (by up to 1.2 eV, or about 50%), and in a sixth only one of them found a minimum with the molecule whole. So a lower structure is missed in a few per cent or more. In 25 cases, 1.3 to 2 times the area moved the energy by 0.02 eV on average (1%), and 0.19 at most. On ten metallic faces two more held layers moved CO's and O's energies by 0.06 eV on average (2%), and by 0.13 at most. "}, "notes": ["Real cubic TaN has vacancies. This perfect, thin slab distorts, which lifts one top N in four and lowers the energy by about 0.17 eV for each top Ta. That pattern is this cell's, not a measured one, and an adsorbate can change it.", "The energies here count from a higher, metastable form."], "adsorption_energy_eV": {"RPA": -3.99, "r²SCAN+rVV10": -4.56, "rev-vdW-DF2": -4.36, "vdW-DF2": -4.06, "RPBE": -3.96}, "agreement": "All the methods agree on the sign.", "structure": {"about": "In Å, from the slab's nearest atom, with z along the outward normal.", "cell_ang": [[12.409, 0.0, 0.0], [0.0, 12.409, 0.0], [0.0, 0.0, 22.0]], "adsorbate": ["Cl 0.23 -0.01 2.39"], "nearest_atoms_of_the_slab": ["Ta 0.00 0.00 0.00", "N -1.59 1.48 0.26", "N 1.67 1.47 -0.09", "N -1.44 -1.68 0.11", "N 1.66 -1.67 -0.08", "Ta -0.01 2.89 -0.17", "Ta 3.31 -0.22 -0.16", "Ta -2.93 -0.12 -0.19", "Ta -0.04 -3.33 -0.16", "N 0.08 -0.27 -2.26"]}, "run_times": ["the RPA on PBEsol's orbitals, in the DFT code, 2 runs (96 to 97 atoms): 355 to 545 s each on one H200.", "the RPA on PBEsol's orbitals, for the free adsorbate, in the DFT code (1 atoms): 16 s on one H200."]}